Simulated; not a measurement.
{"formula": "PuNCl", "space_group": "R-3m", "property": "orbital make-up of the electronic states", "method": {"name": "r²SCAN+rVV10, with Löwdin's projections of the states", "program": "our DFT code", "known_error": "In our tests on 61 crystals, our DFT code and VASP agreed within 0.05 eV on a centre and 1 point on a share nine times in ten, but another choice of orbitals often changes a share by 10 to 60% of itself, and typically moves a centre by 0.1 eV, or by 0.3 for an early metal's d and 0.7 for a metal's p."}, "notes": ["Our DFT code projects the states on free atoms' orbitals, made orthogonal by Löwdin's method, and our own script averages over energy, so counts and shares are approximate.", "A shell's centre is the mean energy of the middle 80% of its filled states, over all its element's atoms, and its marks are the means around their 10% and 90% points. Its count includes its share of the bonds, so a formally empty shell has one too.", "What a shell has below the lowest energy that is counted, as in the 2s bands of N, O and F, is left out, so its count can be short.", "Energies are from the valence-band top, and states are counted down to −12 eV. A shell may have gaps between its marks, so its centre is a mean and needn't be a level. Weight in a distant band can pull a mark far out, and the centre too.", "In reality the 5f states of Pu are much changed by spin–orbit coupling and by correlation, which are left out, so their figures are only a rough guide.", "The shares of the highest filled and the lowest empty state are means over any states that are degenerate with them. Those within 0.3 eV can differ, since a flatter band nearby can outweigh that state.", "The rest of the states lies in shells that aren't named, such as most elements' outer s, or in no orbital, as between the atoms. Most metals' empty p shells aren't projected on, so their neighbours' counts and shares take in part of that weight.", "The d shell of Pu is wide enough to take in part of the neighbours' states, so its weight in the filled states can be too high.", "The remaining notes are on the crystal's structure and ground state.", "A partly filled 5f shell has several states in r²SCAN, and a calculation can end in one that is up to 0.1 eV per atom above the lowest, with another gap and another ranking of the magnetic orders.", "r²SCAN puts the filled 5f levels of plutonium too high and the empty ones too low, so the real gap may be much wider than r²SCAN's, as it was by 1.5 to 2 eV in our tests of three dioxides.", "r²SCAN+rVV10 can choose the wrong magnetic order, or give one to a crystal that really has none."], "caution": "The crystal's structure or ground state is in some doubt; see the notes after the results.", "values": {"filled_shells": {"Pu 6d": {"electrons_per_atom": 1.6, "centre_eV": -3.39, "lower_mark_eV": -4.6, "upper_mark_eV": -1.5}, "Pu 5f": {"electrons_per_atom": 4.9, "centre_eV": -1.29, "lower_mark_eV": -2.9, "upper_mark_eV": -0.3}, "N 2p": {"electrons_per_atom": 3.7, "centre_eV": -2.63, "lower_mark_eV": -4.1, "upper_mark_eV": -1.0}, "Cl 3p": {"electrons_per_atom": 5.2, "centre_eV": -3.5, "lower_mark_eV": -4.5, "upper_mark_eV": -2.2}}, "shares_within_0.3_eV_of_the_valence_band_top_percent": {"Pu 5f": 69, "N 2p": 18, "Cl 3p": 6, "Pu 6d": 4, "the rest": 2}, "shares_within_0.3_eV_of_the_conduction_band_bottom_percent": {"Pu 5f": 92, "Pu 6d": 3, "N 2p": 2, "Cl 3p": 2, "the rest": 1}, "shares_of_the_highest_filled_state_percent": {"Pu 5f": 69, "N 2p": 22, "Cl 3p": 4, "Pu 6d": 3, "the rest": 2}, "shares_of_the_lowest_empty_state_percent": {"Pu 5f": 94, "Pu 6d": 3, "N 2p": 2, "the rest": 1}, "other_spins_edge_below_the_valence_band_top_eV": 0.71, "other_spins_edge_above_the_conduction_band_bottom_eV": 1.08, "top_and_bottom_have_opposite_spins": false}, "structure": {"cell": {"a": 3.83, "c": 27.939}, "sites": [["Pu", "6c", 0, 0, 0.1164], ["N", "6c", 0, 0, 0.1967], ["Cl", "6c", 0, 0, 0.3849]], "relaxed_in": "r²SCAN+rVV10", "starting_structure": "a calculated one from the Alexandria database"}, "ground_state": {"method": "r²SCAN+rVV10", "program": "our DFT code", "energy_above_hull_meV_per_atom": null, "magnetic_order": "ferromagnetic", "kind_of_order_is_decided_in_this_method": false}, "notes_on_the_results": {"notes": ["The remaining notes are on the crystal's structure and ground state.", "The ground state's moments on plutonium are the spins alone, without the orbital moments that spin–orbit coupling brings. The real moments on plutonium, and their order, may be quite different, or they may vanish.", "The magnetic order is undecided, since the lowest states are too close to rank with confidence.", "An order of the f orbitals strains the crystal by up to 0.7% and shifts atoms by up to 0.04 Å, which is averaged out in the structure that is given.", "The f electrons can settle in several states here, and a plain start needn't reach the lowest. So after a first relaxation and search of the magnetic orders, our DFT code searched for it, on coarse settings and with no symmetry imposed. The r²SCAN+rVV10 structure and order were then found again, starting from that search's orbitals, which may have less symmetry than the structure that is given. A lower state may still exist, as in a larger cell. The crystal isn't compared with competing phases, since their orbitals weren't searched in that way. Even so, it lies at least about 8 meV per atom above another structure of this formula, one built by analogy with a form of UNCl. The ground state wasn't run with spin–orbit coupling, since such a run can't be started from chosen orbitals here."]}, "run_times": {"this_property": ["Our DFT code, r²SCAN+rVV10 single point with density of states (6 atoms, 324 k-points, 1,734-point k-mesh for the density of states, spin-polarised): 2.8 min on 16 vCPUs (Intel Xeon)."]}}